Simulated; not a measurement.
{"formula": "Ca3PBr3", "space_group": "P2_1/m", "property": "band gap", "method": {"name": "HSE06, without phonons or spin–orbit coupling, but for the values that name the coupling", "program": "dft", "known_error": "In our tests on 150 semiconductors to which it gave 1 to 4 eV, HSE06 missed the measured gap by 0.3 eV on average, and was up to about 1 eV too narrow in ionic ones."}, "caution": "The crystal's structure or ground state is in some doubt; see the notes after the results.", "values": {"band_gap_eV": 2.59, "gap_type": "direct", "valence_top_at": "Γ", "conduction_bottom_at": "Γ", "least_direct_gap_eV": 2.59, "band_gap_with_spin_orbit_eV": 2.58}, "structure": {"cell": {"a": 8.332, "b": 4.195, "c": 11.642, "beta": 92.39}, "sites": [["Ca", "2e", 0.0963, 0.25, 0.385], ["Ca", "2e", 0.1452, 0.25, 0.8699], ["Ca", "2e", 0.6427, 0.25, 0.3642], ["P", "2e", 0.1337, 0.25, 0.6298], ["Br", "2e", 0.1086, 0.25, 0.1238], ["Br", "2e", 0.6261, 0.25, 0.6241], ["Br", "2e", 0.6177, 0.25, 0.1151]], "relaxed_in": "r²SCAN+rVV10", "starting_structure": "a calculated one from the Alexandria database"}, "ground_state": {"method": "r²SCAN+rVV10", "program": "dft", "energy_above_hull_meV_per_atom": 13, "band_gap_eV": 2.08, "magnetic_order": "none"}, "notes_on_the_results": {"notes": ["The gap with spin–orbit coupling is HSE06's, less the 0.01 eV that the coupling takes from the gap in r²SCAN on this structure.", "The remaining notes are on the crystal's structure and ground state.", "The crystal lies 13 meV per atom above another structure of this formula, one built by analogy with a form of Ca₃PI₃, in space group I4_132."]}, "run_times": {"this_property": ["HSE06 single point with band energies (14 atoms, 30 k-points, bands at 5 k-points): 35 s on 16 vCPUs (Intel Xeon).", "r²SCAN single point (14 atoms, 24 k-points): 17 s on 4 vCPUs (Intel Xeon).", "r²SCAN single point (14 atoms, 120 k-points): 15 s on 16 vCPUs (Intel Xeon).", "r²SCAN single point with band energies (14 atoms, 24 k-points, bands at 64 k-points): 13 s on 16 vCPUs (Intel Xeon).", "r²SCAN single point with band energies (14 atoms, 24 k-points, bands at 12 k-points): 24 s on 4 vCPUs (Intel Xeon).", "r²SCAN+SOC single point with band energies (14 atoms, 24 k-points, with a search for the band edges over many further k-points): 26 s on 16 vCPUs (Intel Xeon).", "Together these used 26 vCPU-minutes.", "Of these, the runs added for a study of the band edges with spin–orbit coupling (methods run: r²SCAN, r²SCAN+SOC) used 17 vCPU-minutes.", "A calculation may also rest on runs that weren't added for it."]}}